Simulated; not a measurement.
{"series": "Responses to fields and strains: Ga0.75Sc0.25N with n Lu on cation sites, in a cell of 48 formula units, stress-free", "what_changes": "the number n", "about": "These values are gathered from the members' own records, and the series may have further members that aren't given here. A pair of members is compared in the methods that have both. The methods disagree on it if two put it in opposite orders, each by more than any stated margin, and it's otherwise too close to tell if one is within that margin. Signs are counted likewise. A percentage is null where the mean size is within the margin. Agreement between methods doesn't show that they're right.", "quantities": [{"quantity": "the wurtzite phase's static permittivity along c", "methods_and_checks": ["DFT, for one domain at 0 K, from structures that the learned potential PET-MAD proposed. Each functional has its own relaxations. Against measurements, the static permittivity of stress-free cells in r²SCAN+rVV10 had errors of +0 to +1% (2 values) in GaN."], "members": [{"member": "n = 0 (Ga36Sc12N48)", "r²SCAN+rVV10": 12.5, "r²SCAN": 12.57, "PBEsol": 13.21, "LDA": 12.82, "HSE06": 12.13}, {"member": "n = 1 (Ga35Sc12LuN48)", "r²SCAN+rVV10": 12.67, "r²SCAN": 12.73, "PBEsol": 13.39, "LDA": 13.01, "HSE06": 12.28}, {"member": "n = 2 (Ga34Sc12Lu2N48)", "r²SCAN+rVV10": 12.84, "r²SCAN": 12.89, "PBEsol": 13.57, "LDA": 13.21, "HSE06": 12.45}, {"member": "n = 4 (Ga32Sc12Lu4N48)", "r²SCAN+rVV10": 13.49, "r²SCAN": 13.51, "PBEsol": 14.26, "LDA": 13.91, "HSE06": 13.07}, {"member": "n = 6 (Ga30Sc12Lu6N48)", "r²SCAN+rVV10": 14.38, "r²SCAN": 14.33, "PBEsol": 15.19, "LDA": 14.89, "HSE06": 13.87}, {"member": "n = 8 (Ga28Sc12Lu8N48)", "r²SCAN+rVV10": 14.56, "r²SCAN": 14.48, "PBEsol": 15.4, "LDA": 15.13, "HSE06": 14.05}], "agreement": {"margin": 0.05, "all methods": {"on_each_member's_sign": {"agree": 6, "disagree": 0}, "on_each_pair's_order": {"agree": 15, "disagree": 0}}, "r²SCAN against r²SCAN+rVV10": {"on_each_member's_sign": {"agree": 6, "disagree": 0}, "on_each_pair's_order": {"agree": 15, "disagree": 0}, "mean_difference": 0.0117, "mean_absolute_difference_as_percent_of_the_mean_size": 0.4, "mean_absolute_difference_in_changes_between_members_as_percent_of_their_mean_size": 6.9}, "PBEsol against r²SCAN+rVV10": {"on_each_member's_sign": {"agree": 6, "disagree": 0}, "on_each_pair's_order": {"agree": 15, "disagree": 0}, "mean_difference": 0.763, "mean_absolute_difference_as_percent_of_the_mean_size": 5.7, "mean_absolute_difference_in_changes_between_members_as_percent_of_their_mean_size": 6.0}, "LDA against r²SCAN+rVV10": {"on_each_member's_sign": {"agree": 6, "disagree": 0}, "on_each_pair's_order": {"agree": 15, "disagree": 0}, "mean_difference": 0.422, "mean_absolute_difference_as_percent_of_the_mean_size": 3.1, "mean_absolute_difference_in_changes_between_members_as_percent_of_their_mean_size": 11.3}, "HSE06 against r²SCAN+rVV10": {"on_each_member's_sign": {"agree": 6, "disagree": 0}, "on_each_pair's_order": {"agree": 15, "disagree": 0}, "mean_difference": -0.432, "mean_absolute_difference_as_percent_of_the_mean_size": 3.2, "mean_absolute_difference_in_changes_between_members_as_percent_of_their_mean_size": 6.8}}}, {"quantity": "the wurtzite phase's e33, in C/m²", "methods_and_checks": ["DFT, for one domain at 0 K, from structures that the learned potential PET-MAD proposed. Each functional has its own relaxations. This quantity wasn't checked against measurements in GaN."], "members": [{"member": "n = 0 (Ga36Sc12N48)", "r²SCAN+rVV10": 1.52, "r²SCAN": 1.43, "PBEsol": 1.48, "LDA": 1.58, "HSE06": 1.45}, {"member": "n = 1 (Ga35Sc12LuN48)", "r²SCAN+rVV10": 1.57, "r²SCAN": 1.48, "PBEsol": 1.54, "LDA": 1.64, "HSE06": 1.51}, {"member": "n = 2 (Ga34Sc12Lu2N48)", "r²SCAN+rVV10": 1.66, "r²SCAN": 1.56, "PBEsol": 1.63, "LDA": 1.74, "HSE06": 1.59}, {"member": "n = 4 (Ga32Sc12Lu4N48)", "r²SCAN+rVV10": 1.9, "r²SCAN": 1.79, "PBEsol": 1.88, "LDA": 2.0, "HSE06": 1.82}, {"member": "n = 6 (Ga30Sc12Lu6N48)", "r²SCAN+rVV10": 2.23, "r²SCAN": 2.1, "PBEsol": 2.22, "LDA": 2.37, "HSE06": 2.11}, {"member": "n = 8 (Ga28Sc12Lu8N48)", "r²SCAN+rVV10": 2.3, "r²SCAN": 2.16, "PBEsol": 2.29, "LDA": 2.45, "HSE06": 2.18}], "agreement": {"margin": 0.015, "all methods": {"on_each_member's_sign": {"agree": 6, "disagree": 0}, "on_each_pair's_order": {"agree": 15, "disagree": 0}}, "r²SCAN against r²SCAN+rVV10": {"on_each_member's_sign": {"agree": 6, "disagree": 0}, "on_each_pair's_order": {"agree": 15, "disagree": 0}, "mean_difference": -0.11, "mean_absolute_difference_as_percent_of_the_mean_size": 5.9, "mean_absolute_difference_in_changes_between_members_as_percent_of_their_mean_size": 6.2}, "PBEsol against r²SCAN+rVV10": {"on_each_member's_sign": {"agree": 6, "disagree": 0}, "on_each_pair's_order": {"agree": 15, "disagree": 0}, "mean_difference": -0.0233, "mean_absolute_difference_as_percent_of_the_mean_size": 1.3, "mean_absolute_difference_in_changes_between_members_as_percent_of_their_mean_size": 3.6}, "LDA against r²SCAN+rVV10": {"on_each_member's_sign": {"agree": 6, "disagree": 0}, "on_each_pair's_order": {"agree": 15, "disagree": 0}, "mean_difference": 0.1, "mean_absolute_difference_as_percent_of_the_mean_size": 5.4, "mean_absolute_difference_in_changes_between_members_as_percent_of_their_mean_size": 11.1}, "HSE06 against r²SCAN+rVV10": {"on_each_member's_sign": {"agree": 6, "disagree": 0}, "on_each_pair's_order": {"agree": 15, "disagree": 0}, "mean_difference": -0.0867, "mean_absolute_difference_as_percent_of_the_mean_size": 4.7, "mean_absolute_difference_in_changes_between_members_as_percent_of_their_mean_size": 7.5}}}, {"quantity": "the wurtzite phase's d33 with its plane clamped, in pm/V", "methods_and_checks": ["DFT, for one domain at 0 K, from structures that the learned potential PET-MAD proposed. Each functional has its own relaxations. This quantity wasn't checked against measurements in GaN."], "members": [{"member": "n = 0 (Ga36Sc12N48)", "r²SCAN+rVV10": 5.64, "r²SCAN": 5.3, "PBEsol": 5.78, "LDA": 5.87, "HSE06": 5.33}, {"member": "n = 1 (Ga35Sc12LuN48)", "r²SCAN+rVV10": 6.05, "r²SCAN": 5.69, "PBEsol": 6.22, "LDA": 6.32, "HSE06": 5.72}, {"member": "n = 2 (Ga34Sc12Lu2N48)", "r²SCAN+rVV10": 6.68, "r²SCAN": 6.27, "PBEsol": 6.9, "LDA": 7.02, "HSE06": 6.32}, {"member": "n = 4 (Ga32Sc12Lu4N48)", "r²SCAN+rVV10": 8.36, "r²SCAN": 7.87, "PBEsol": 8.81, "LDA": 8.92, "HSE06": 7.94}, {"member": "n = 6 (Ga30Sc12Lu6N48)", "r²SCAN+rVV10": 11.24, "r²SCAN": 10.45, "PBEsol": 11.91, "LDA": 12.26, "HSE06": 10.44}, {"member": "n = 8 (Ga28Sc12Lu8N48)", "r²SCAN+rVV10": 12.34, "r²SCAN": 11.46, "PBEsol": 13.14, "LDA": 13.47, "HSE06": 11.5}], "agreement": {"margin": 0.05, "all methods": {"on_each_member's_sign": {"agree": 6, "disagree": 0}, "on_each_pair's_order": {"agree": 15, "disagree": 0}}, "r²SCAN against r²SCAN+rVV10": {"on_each_member's_sign": {"agree": 6, "disagree": 0}, "on_each_pair's_order": {"agree": 15, "disagree": 0}, "mean_difference": -0.545, "mean_absolute_difference_as_percent_of_the_mean_size": 6.5, "mean_absolute_difference_in_changes_between_members_as_percent_of_their_mean_size": 8.0}, "PBEsol against r²SCAN+rVV10": {"on_each_member's_sign": {"agree": 6, "disagree": 0}, "on_each_pair's_order": {"agree": 15, "disagree": 0}, "mean_difference": 0.408, "mean_absolute_difference_as_percent_of_the_mean_size": 4.9, "mean_absolute_difference_in_changes_between_members_as_percent_of_their_mean_size": 9.9}, "LDA against r²SCAN+rVV10": {"on_each_member's_sign": {"agree": 6, "disagree": 0}, "on_each_pair's_order": {"agree": 15, "disagree": 0}, "mean_difference": 0.592, "mean_absolute_difference_as_percent_of_the_mean_size": 7.1, "mean_absolute_difference_in_changes_between_members_as_percent_of_their_mean_size": 13.7}, "HSE06 against r²SCAN+rVV10": {"on_each_member's_sign": {"agree": 6, "disagree": 0}, "on_each_pair's_order": {"agree": 15, "disagree": 0}, "mean_difference": -0.51, "mean_absolute_difference_as_percent_of_the_mean_size": 6.1, "mean_absolute_difference_in_changes_between_members_as_percent_of_their_mean_size": 8.1}}}, {"quantity": "the wurtzite phase's thickness coupling kt², in %", "methods_and_checks": ["DFT, for one domain at 0 K, from structures that the learned potential PET-MAD proposed. Each functional has its own relaxations. This quantity wasn't checked against measurements in GaN."], "members": [{"member": "n = 0 (Ga36Sc12N48)", "r²SCAN+rVV10": 7.2, "r²SCAN": 6.4, "PBEsol": 6.8, "LDA": 7.5, "HSE06": 6.7}, {"member": "n = 1 (Ga35Sc12LuN48)", "r²SCAN+rVV10": 7.8, "r²SCAN": 7.0, "PBEsol": 7.5, "LDA": 8.2, "HSE06": 7.3}, {"member": "n = 2 (Ga34Sc12Lu2N48)", "r²SCAN+rVV10": 8.9, "r²SCAN": 7.9, "PBEsol": 8.6, "LDA": 9.4, "HSE06": 8.4}, {"member": "n = 4 (Ga32Sc12Lu4N48)", "r²SCAN+rVV10": 11.7, "r²SCAN": 10.6, "PBEsol": 11.6, "LDA": 12.7, "HSE06": 11.1}, {"member": "n = 6 (Ga30Sc12Lu6N48)", "r²SCAN+rVV10": 16.4, "r²SCAN": 14.7, "PBEsol": 16.4, "LDA": 18.1, "HSE06": 15.2}, {"member": "n = 8 (Ga28Sc12Lu8N48)", "r²SCAN+rVV10": 18.0, "r²SCAN": 16.2, "PBEsol": 18.1, "LDA": 19.7, "HSE06": 16.8}], "agreement": {"margin": 0.15, "all methods": {"on_each_member's_sign": {"agree": 6, "disagree": 0}, "on_each_pair's_order": {"agree": 15, "disagree": 0}}, "r²SCAN against r²SCAN+rVV10": {"on_each_member's_sign": {"agree": 6, "disagree": 0}, "on_each_pair's_order": {"agree": 15, "disagree": 0}, "mean_difference": -1.2, "mean_absolute_difference_as_percent_of_the_mean_size": 10.3, "mean_absolute_difference_in_changes_between_members_as_percent_of_their_mean_size": 9.4}, "PBEsol against r²SCAN+rVV10": {"on_each_member's_sign": {"agree": 6, "disagree": 0}, "on_each_pair's_order": {"agree": 15, "disagree": 0}, "mean_difference": -0.167, "mean_absolute_difference_as_percent_of_the_mean_size": 1.7, "mean_absolute_difference_in_changes_between_members_as_percent_of_their_mean_size": 4.4}, "LDA against r²SCAN+rVV10": {"on_each_member's_sign": {"agree": 6, "disagree": 0}, "on_each_pair's_order": {"agree": 15, "disagree": 0}, "mean_difference": 0.933, "mean_absolute_difference_as_percent_of_the_mean_size": 8.0, "mean_absolute_difference_in_changes_between_members_as_percent_of_their_mean_size": 13.8}, "HSE06 against r²SCAN+rVV10": {"on_each_member's_sign": {"agree": 6, "disagree": 0}, "on_each_pair's_order": {"agree": 15, "disagree": 0}, "mean_difference": -0.75, "mean_absolute_difference_as_percent_of_the_mean_size": 6.4, "mean_absolute_difference_in_changes_between_members_as_percent_of_their_mean_size": 6.9}}}, {"quantity": "the wurtzite phase's C33, in GPa", "methods_and_checks": ["DFT, for one domain at 0 K, from structures that the learned potential PET-MAD proposed. Each functional has its own relaxations. Against measurements, the stiffness of stress-free cells in r²SCAN+rVV10 had errors of −2 to +5% (5 values) in GaN."], "members": [{"member": "n = 0 (Ga36Sc12N48)", "r²SCAN+rVV10": 269.0, "r²SCAN": 270.0, "PBEsol": 256.0, "LDA": 269.0, "HSE06": 273.0}, {"member": "n = 1 (Ga35Sc12LuN48)", "r²SCAN+rVV10": 260.0, "r²SCAN": 261.0, "PBEsol": 247.0, "LDA": 259.0, "HSE06": 264.0}, {"member": "n = 2 (Ga34Sc12Lu2N48)", "r²SCAN+rVV10": 249.0, "r²SCAN": 250.0, "PBEsol": 236.0, "LDA": 247.0, "HSE06": 252.0}, {"member": "n = 4 (Ga32Sc12Lu4N48)", "r²SCAN+rVV10": 227.0, "r²SCAN": 228.0, "PBEsol": 214.0, "LDA": 224.0, "HSE06": 230.0}, {"member": "n = 6 (Ga30Sc12Lu6N48)", "r²SCAN+rVV10": 198.0, "r²SCAN": 201.0, "PBEsol": 186.0, "LDA": 194.0, "HSE06": 202.0}, {"member": "n = 8 (Ga28Sc12Lu8N48)", "r²SCAN+rVV10": 186.0, "r²SCAN": 189.0, "PBEsol": 175.0, "LDA": 182.0, "HSE06": 189.0}], "agreement": {"margin": 1.5, "all methods": {"on_each_member's_sign": {"agree": 6, "disagree": 0}, "on_each_pair's_order": {"agree": 15, "disagree": 0}}, "r²SCAN against r²SCAN+rVV10": {"on_each_member's_sign": {"agree": 6, "disagree": 0}, "on_each_pair's_order": {"agree": 15, "disagree": 0}, "mean_difference": 1.67, "mean_absolute_difference_as_percent_of_the_mean_size": 0.7, "mean_absolute_difference_in_changes_between_members_as_percent_of_their_mean_size": 2.6}, "PBEsol against r²SCAN+rVV10": {"on_each_member's_sign": {"agree": 6, "disagree": 0}, "on_each_pair's_order": {"agree": 15, "disagree": 0}, "mean_difference": -12.5, "mean_absolute_difference_as_percent_of_the_mean_size": 5.4, "mean_absolute_difference_in_changes_between_members_as_percent_of_their_mean_size": 2.1}, "LDA against r²SCAN+rVV10": {"on_each_member's_sign": {"agree": 6, "disagree": 0}, "on_each_pair's_order": {"agree": 15, "disagree": 0}, "mean_difference": -2.33, "mean_absolute_difference_as_percent_of_the_mean_size": 1.0, "mean_absolute_difference_in_changes_between_members_as_percent_of_their_mean_size": 4.8}, "HSE06 against r²SCAN+rVV10": {"on_each_member's_sign": {"agree": 6, "disagree": 0}, "on_each_pair's_order": {"agree": 15, "disagree": 0}, "mean_difference": 3.5, "mean_absolute_difference_as_percent_of_the_mean_size": 1.5, "mean_absolute_difference_in_changes_between_members_as_percent_of_their_mean_size": 1.4}}}]}